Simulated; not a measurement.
{"formula": "Ni", "space_group": "P6_3/mmc", "property": "surface energy and work function", "of": {"face": "(1 0 -1 0)", "termination": "Ni, with 2 Ni at 0.71 Å beneath it as cut"}, "method": {"name": "r²SCAN on a slab", "program": "dft", "known_error": "In our r²SCAN tests on four faces of Fe and Ni, work functions were 0.25 to 1.0 eV too low, and Fe's mean surface energy matched measurement; other magnets' are untested."}, "notes": ["The slab was started in the crystal's magnetic order, and no other was tried at the face.", "The surface stress is rough: in our test on one face of a metal, it went from 0.8 to 1.9 N/m with the mesh and the thickness.", "The moments are sizes, for each element's outermost atoms, however deep those lie. Each is within a sphere whose radius is about 0.4 of its atom's shortest bond, so a change in that bond at the face changes the value by that alone.", "The cut breaks 60.5 Ni–Ni (2.46 to 2.47 Å) bonds per nm², for the two new faces together.", "The slab is bare and stoichiometric. A learned potential (PET-OMat) chose its cut and starting positions, from which r²SCAN relaxed it. A reconstruction may have been missed, and no other thickness was tried.", "The remaining notes are on the crystal's structure and ground state.", "A crystal with this formula and space group has been made, but this one began from another, predicted structure, and needn't have the same arrangement of atoms.", "r²SCAN can give a metal moments that are too large, or that the real one lacks, and can choose the wrong order."], "caution": "The crystal's structure or ground state is in some doubt; see the notes after the results.", "values": {"surface_energy_J_per_m2": 2.2, "work_function_eV": 4.72, "tensile_surface_stress_averaged_over_directions_N_per_m": 1.7, "outer_atoms_move_out_from_slab_middle_A": {"Ni": -0.14}, "moment_within_spheres_of_topmost_atoms_μB": {"Ni": 0.85}, "their_moment_within_spheres_in_the_crystal_μB": {"Ni": 0.79}}, "measured": ["Measured on Ni (Fm-3m): mean surface energy 1.86 J/m² (in ultra high vacuum or helium).", "Measured on Ni (Fm-3m): mean surface energy 1.82 J/m².", "Measured on Ni (Fm-3m): mean surface energy 2.28 J/m².", "Measured on Ni (Fm-3m): work function 5.22 eV.", "Measured on Ni (Fm-3m): work function 5.2 eV (typical value).", "Measured on Ni (phase not stated): work function 5.15 eV (thermionic)."], "structure": {"cell": {"a": 2.458, "c": 8.069}, "sites": [["Ni", "2a", 0, 0, 0], ["Ni", "2c", "1/3", "2/3", 0.25]], "relaxed_in": "r²SCAN", "starting_structure": "a calculated one from the Alexandria database", "slab": {"atoms": 20, "thickness_A": 10.6, "surface_cell": {"a": 2.46, "b": 8.07, "gamma": 90.0}}}, "ground_state": {"method": "r²SCAN", "program": "dft", "energy_above_hull_meV_per_atom": 17, "magnetic_order": "ferromagnetic"}, "notes_on_the_results": {"notes": ["The remaining notes are on the crystal's structure and ground state.", "Another structure of this formula, a measured one (COD 9013024) in space group Fm-3m, lies 17 meV per atom below the crystal."]}, "run_times": {"this_property": ["The learned potential PET-OMat, first guess at the structure, which DFT may not use (4 atoms): 7 s on 4 vCPUs (AMD EPYC).", "The learned potential PET-OMat, screening and relaxations of candidate slabs, 3 runs (at most 96 atoms): from 23 s (1 face) to 90 s (14 faces) on 16 vCPUs, summing to 2.5 min.", "r²SCAN relaxation in a fixed cell, 4 runs (spin-polarised, cell with vacuum, 4 steps): from 12 s (8 atoms, 225 k-points) to 4.2 min (20 atoms, 75 k-points) on 16 vCPUs (Intel Xeon), summing to 8.5 min.", "r²SCAN single point, 4 runs (spin-polarised): from 37 s (4 atoms, 4,356 k-points) to 6.1 min (4 atoms, 4,928 k-points) on 4 vCPUs (Intel Xeon), summing to 11 min.", "r²SCAN single point, 4 runs (spin-polarised): from 80 s (20 atoms, 154 k-points, cell with vacuum) to 4.1 min (40 atoms, 88 k-points, cell with vacuum) on 16 vCPUs (Intel Xeon), summing to 12 min.", "Together these used 6.9 vCPU-hours.", "These runs were for 4 cuts of its faces together."]}}